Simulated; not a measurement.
{"formula": "KCuThSe3", "space_group": "Cmcm", "property": "electric field gradients and quadrupole couplings", "method": {"name": "r²SCAN+rVV10", "program": "dft", "known_error": "In our tests on 74 crystals, 83 quadrupole couplings of various elements lay typically 10% from the measured ones, and within 25% four times in five, though small ones can be far off."}, "notes": ["The gradients are for atoms at rest. Vzz is the tensor's principal value of largest size. A coupling is the size of eQVzz/h, for the isotope's tabulated quadrupole moment Q (Stone, IAEA, INDC(NDS)-0833, 2021). A site's number counts its element's sites in the structure's order.", "Spin–orbit coupling is left out, which can move the gradients at and beside Th. In our tests it moved some heavy elements' by next to nothing, and Bi's in Bi₂Se₃ by over half.", "We haven't compared a gradient at Th with measurement, so the known error doesn't cover it.", "The remaining notes are on the crystal's structure and ground state.", "r²SCAN+rVV10 puts Cu's and Ag's filled d levels too high, so such a compound's gap is typically 0.6 to 1.1 eV too narrow, and can close."], "caution": "Some of these results are doubtful; see the notes after them.", "values": {"sites": {"K": {"Vzz_1e21_V_per_m2": 0.4, "asymmetry": 0.0, "isotope": "39K", "quadrupole_coupling_size_MHz": 0.589, "highest_NQR_line_MHz": 0.295}, "Cu": {"Vzz_1e21_V_per_m2": -0.35, "asymmetry": 0.6, "Vzz_axis": "along c", "isotope": "63Cu", "quadrupole_coupling_size_MHz": 1.87, "highest_NQR_line_MHz": 0.988}, "Th": {"Vzz_1e21_V_per_m2": -8.92, "asymmetry": 0.86, "isotope": "229Th", "quadrupole_coupling_size_MHz": 671, "highest_NQR_line_MHz": 182}, "Se1": {"Vzz_1e21_V_per_m2": 10.8, "asymmetry": 0.69}, "Se2": {"Vzz_1e21_V_per_m2": 12.1, "asymmetry": 0.09}}}, "structure": {"cell": {"a": 4.188, "b": 14.241, "c": 10.898}, "sites": [["K", "4c", 0, 0.254, 0.25], ["Cu", "4c", 0, 0.5315, 0.25], ["Th", "4a", 0, 0, 0], ["Se", "4c", 0, 0.9313, 0.25], ["Se", "8f", 0, 0.3684, 0.5682]], "relaxed_in": "r²SCAN+rVV10", "starting_structure": "a calculated one from the Open Quantum Materials Database"}, "ground_state": {"method": "r²SCAN+rVV10", "program": "dft", "energy_above_hull_meV_per_atom": 0, "magnetic_order": "none"}, "notes_on_the_results": {"notes": ["By Löwdin's projections, Cu's d orbitals hold 9.79 electrons, and dxy + dx²−y² − (dxz + dyz)/2 − dz² is +0.04, with z along the axis of Vzz. These counts move charge from anions to cations, so they compare only between sites with like neighbours, and to about 0.03 electron. A positive imbalance makes Vzz more positive, but uneven p orbitals, which aren't counted, often outweigh it.", "Where the asymmetry is near 1, Vzz's sign and axis say little."]}, "run_times": {"this_property": ["r²SCAN+rVV10 single point with electric field gradients (12 atoms, 144 k-points): 41 s on 4 vCPUs (Intel Xeon).", "r²SCAN+rVV10 single point (12 atoms, 144 k-points): 93 s on 4 vCPUs (Intel Xeon).", "Together these used 8.9 vCPU-minutes."]}}